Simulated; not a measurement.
{"series": "Films of SrAu5 (space group P6/mmm) with diffuse faces", "what_changes": "the face and the current's direction", "about": "These values are gathered from the members' own records, and the series may have further members that aren't given here. A pair of members is compared in the methods that have both. The methods disagree on it if two put it in opposite orders, each by more than any stated margin, and it's otherwise too close to tell if one is within that margin. Signs are counted likewise. A percentage is null where the mean size is within the margin. Agreement between methods doesn't show that they're right.", "quantities": [{"quantity": "the resistivity at 10 nm and 295 K, in µΩ cm", "methods_and_checks": ["Plane-wave PAW DFT, on perfect crystals, each at its functional's own 0 K lattice. Each film or square line is a flawless single crystal at 295 K, with the bulk's bands, and with walls that are assumed to scatter every electron diffusely. Grain boundaries, liners, surface states and confinement are left out, so the narrowest widths only show that model's limit. It's solved in the relaxation-time approximation, in which each state takes the transport time of the nearest patch of the Fermi surface in the bulk's full Boltzmann solution for scattering by phonons. A mean is over 192 evenly spread orientations, as for long grains in series. This model passed its lab check on elemental metals' films. With diffuse faces the main method differed from 16 measured rises in resistivity of thin single-crystal films, of 6 elemental metals and nearly all from one laboratory, by 39% on average (12 too low), where our limit for passing is 50%, and gave about half of the one magnet's. It differed from 12 less certain values by a factor of 1.5 on average. An earlier study of this model missed a stricter limit on more films. Lines are unchecked. No compound has a firm check. The indices count a conventional cell whose a, b and c are 5.67, 5.67 and 4.60 Å."], "members": [{"member": "(0001), with the current along [11-20]", "r²SCAN": 31.9, "PBEsol": 28.5, "RPBE": 30.0, "r²SCAN with spin–orbit coupling": 40.2}, {"member": "(0001), with the current at right angles to [11-20]", "r²SCAN": 31.9, "PBEsol": 28.5, "RPBE": 30.0, "r²SCAN with spin–orbit coupling": 40.2}, {"member": "(10-10), with the current along [0001]", "r²SCAN": 11.4, "PBEsol": 9.97, "RPBE": 12.5, "r²SCAN with spin–orbit coupling": 14.0}, {"member": "(10-10), with the current at right angles to [0001]", "r²SCAN": 28.7, "PBEsol": 25.1, "RPBE": 28.2, "r²SCAN with spin–orbit coupling": 36.6}, {"member": "(11-20), with the current along [0001]", "r²SCAN": 11.5, "PBEsol": 10.2, "RPBE": 12.6, "r²SCAN with spin–orbit coupling": 14.2}, {"member": "(11-20), with the current at right angles to [0001]", "r²SCAN": 31.4, "PBEsol": 28.4, "RPBE": 30.9, "r²SCAN with spin–orbit coupling": 39.8}, {"member": "(10-11), with the current along [-12-10]", "r²SCAN": 32.4, "PBEsol": 29.5, "RPBE": 30.9, "r²SCAN with spin–orbit coupling": 40.6}, {"member": "(10-11), with the current at right angles to [-12-10]", "r²SCAN": 25.5, "PBEsol": 23.5, "RPBE": 25.6, "r²SCAN with spin–orbit coupling": 31.6}], "agreement": {"margin": 0.3, "all methods": {"on_each_member's_sign": {"agree": 8, "disagree": 0}, "on_each_pair's_order": {"agree": 23, "disagree": 2, "too_close_to_tell": 3}}, "PBEsol against r²SCAN": {"on_each_member's_sign": {"agree": 8, "disagree": 0}, "on_each_pair's_order": {"agree": 24, "disagree": 0, "too_close_to_tell": 4}, "mean_difference": -2.63, "mean_absolute_difference_as_percent_of_the_mean_size": 10.3, "mean_absolute_difference_in_changes_between_members_as_percent_of_their_mean_size": 11.2}, "RPBE against r²SCAN": {"on_each_member's_sign": {"agree": 8, "disagree": 0}, "on_each_pair's_order": {"agree": 23, "disagree": 2, "too_close_to_tell": 3}, "mean_difference": -0.5, "mean_absolute_difference_as_percent_of_the_mean_size": 4.2, "mean_absolute_difference_in_changes_between_members_as_percent_of_their_mean_size": 15.1}, "r²SCAN with spin–orbit coupling against r²SCAN": {"on_each_member's_sign": {"agree": 8, "disagree": 0}, "on_each_pair's_order": {"agree": 26, "disagree": 0, "too_close_to_tell": 2}, "mean_difference": 6.56, "mean_absolute_difference_as_percent_of_the_mean_size": 25.6, "mean_absolute_difference_in_changes_between_members_as_percent_of_their_mean_size": 27.9}}}]}